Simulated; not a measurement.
{"formula": "CoZnGa4", "space_group": "Ibam", "property": "orbital make-up of the electronic states", "method": {"name": "r²SCAN, with Löwdin's projections of the states", "program": "our DFT code", "known_error": "In our tests on 61 crystals, our DFT code and VASP agreed within 0.05 eV on a centre and 1 point on a share nine times in ten, but another choice of orbitals often changes a share by 10 to 60% of itself, and typically moves a centre by 0.1 eV, or by 0.3 for an early metal's d and 0.7 for a metal's p."}, "notes": ["Our DFT code projects the states on free atoms' orbitals, made orthogonal by Löwdin's method, and our own script averages over energy, so counts and shares are approximate.", "A shell's centre is the mean energy of the middle 80% of its filled states, over all its element's atoms, and its marks are the means around their 10% and 90% points. Its count includes its share of the bonds, so a formally empty shell has one too.", "In our tests against measurement (in arXiv:1505.05245 and arXiv:2007.11150), r²SCAN put the d states of Zn and Cd 1.6 to 3.2 eV too high.", "Energies are from the Fermi level, and states are counted down to −12 eV, or −17 for Zn 3d, Ga 4s and Ga 4p. A shell may have gaps between its marks, so its centre is a mean and needn't be a level. Weight in a distant band can pull a mark far out, and the centre too.", "Densities of states are of both spins, and are converged to about 5%, except beside narrow peaks and in dips. Those at the Fermi level are averaged over about 0.1 eV, so beside a steep edge they take in its tail.", "The rest of the states lies in shells that aren't named, such as most elements' outer s, or in no orbital, as between the atoms. Most metals' empty p shells aren't projected on, so their neighbours' counts and shares take in part of that weight.", "The remaining notes are on the crystal's structure and ground state.", "r²SCAN puts the magnetic metals Cr, Fe and Co too low in energy beside many of their compounds, so one that has been made can seem unstable, most of all where that element is among its competing phases."], "values": {"filled_shells": {"Co 3d": {"electrons_per_atom": 8.0, "centre_eV": -2.06, "lower_mark_eV": -4.1, "upper_mark_eV": -0.8}, "Zn 3d": {"electrons_per_atom": 10.0, "centre_eV": -7.93, "lower_mark_eV": -8.5, "upper_mark_eV": -7.5}, "Ga 4s": {"electrons_per_atom": 1.2, "centre_eV": -6.67, "lower_mark_eV": -10.2, "upper_mark_eV": -2.4}, "Ga 4p": {"electrons_per_atom": 2.2, "centre_eV": -4.09, "lower_mark_eV": -8.9, "upper_mark_eV": -1.0}}, "states_at_the_fermi_level_per_eV_per_atom": 0.23, "mean_states_per_eV_per_atom_in_ranges_from_the_fermi_level": {"−1.5 to 0 eV": 0.5, "−0.3 to 0 eV": 0.24, "0 to 0.3 eV": 0.3, "0 to 1.5 eV": 0.38}, "shares_at_the_fermi_level_percent": {"Ga 4p": 45, "Co 3d": 31, "Ga 4s": 11, "Zn 3d": 1, "the rest": 13}, "states_at_the_fermi_level_per_eV_per_atom_of_its_element": {"Co 3d": 0.43, "Zn 3d": 0.007, "Ga 4s": 0.036, "Ga 4p": 0.15}}, "structure": {"cell": {"a": 8.062, "b": 9.714, "c": 5.087}, "sites": [["Co", "4a", 0, 0, 0.25], ["Zn", "4b", 0.5, 0, 0.25], ["Ga", "8j", 0.1066, 0.1883, 0], ["Ga", "8j", 0.2367, 0.9115, 0]], "relaxed_in": "r²SCAN", "starting_structure": "a calculated one from the Alexandria database"}, "ground_state": {"method": "r²SCAN", "program": "our DFT code", "energy_above_hull_meV_per_atom": 80, "magnetic_order": "none"}, "notes_on_the_results": {"notes": ["Within 1.5 eV of the Fermi level the density of states, per eV and atom and averaged over about 0.1 eV, is highest (1.07) at −0.95 eV. It stays above half of that from −1.13 to −0.78 eV. Within 1.5 eV of the Fermi level it is lowest (0.22) at −0.10 eV."]}, "run_times": {"this_property": ["Our DFT code, r²SCAN single point with density of states (12 atoms, 8×8×8 k-mesh, 15×15×15 k-mesh for the density of states): 44 s on 16 vCPUs (AMD EPYC)."]}}